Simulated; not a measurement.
{"formula": "YbAu2", "space_group": "I4/mmm", "property": "Mössbauer parameters", "of": {"nucleus": "197Au"}, "method": {"name": "r²SCAN", "program": "dft", "known_error": "Those of linear gold(I) were 11 to 38% too small, and those of square-planar gold(III) up to 1.9 mm/s off, most of all where the measured one is near zero. These runs use the DFT code's usual PAW data, as the ground state did."}, "notes": ["The hyperfine field rests on the calculated magnetic order, leaves out its orbital and dipolar parts, which can be as large, and isn't given as a value. It has hardly been tested at this nucleus, and may be several times off.", "Spin–orbit coupling is left out, which can move the gradients at and beside Yb and Au. In our tests it moved some heavy elements' by next to nothing, and Bi's in Bi₂Se₃ by over half.", "The gradients are those of the magnetic state, whose order, uneven filling of the orbitals or slight distortion can give a site a gradient or an asymmetry that the structure's symmetry forbids.", "The line was fitted to shifts from −1.47 to +2.45 mm/s, so one outside that range may be further off.", "The remaining notes are on the crystal's structure and ground state.", "r²SCAN binds trivalent Yb too weakly, by about 0.6 eV for each Yb atom beyond its usual error, and divalent YbCl₂ by 0.4, in our tests against measurement. It also puts Yb's filled 4f levels too high, which narrows the gap of a compound of divalent Yb or closes it."], "caution": "The crystal's structure or ground state is in some doubt; see the notes after the results.", "structure": {"cell": {"a": 3.718, "c": 9.036}, "sites": [["Yb", "2a", 0, 0, 0], ["Au", "4e", 0, 0, 0.3342]], "relaxed_in": "r²SCAN", "starting_structure": "a measured one from the Crystallography Open Database"}, "values": {"sites": {"Au": {"isomer_shift_mm_per_s": null, "quadrupole_splitting_mm_per_s": -1.04, "Vzz_1e21_V_per_m2": -9.77, "asymmetry": 0.01, "Vzz_axis": "along c (along its bonds to Au and Yb)", "contact_hyperfine_field_T": null}}}, "ground_state": {"method": "r²SCAN", "program": "dft", "energy_above_hull_meV_per_atom": 0, "magnetic_order": "antiferromagnetic"}, "notes_on_the_results": {"notes": ["The parameters are for atoms at rest. Velocities are for the γ ray of 77.3 keV. The splitting has the sign of eQVzz, for the ground level's tabulated quadrupole moment Q of +547 mb (Stone, IAEA, INDC(NDS)-0833, 2021).", "At Au the isomer shift comes out as +4.93 mm/s.", "At Au the calculation gives a contact hyperfine field of size 1.4 T.", "By Löwdin's projections in the DFT code, Au's d orbitals hold 9.67 electrons, and dxy + dx²−y² − (dxz + dyz)/2 − dz² is +0.01, with z along the axis of Vzz. These counts move charge from anions to cations, so they compare only between sites with like neighbours, and to about 0.03 electron. A positive imbalance makes Vzz more positive, but uneven p orbitals, which aren't counted, often outweigh it.", "The isomer shift is against a source in Pt, from the density at the nucleus by a straight line that is fitted to the measured shifts of 12 sites. It misses those by nearly a fifth of their range, so the shift isn't given as a value.", "The remaining notes are on the crystal's structure and ground state.", "Its volume ends 7% larger than in the measured structure from which it began, which is beyond the usual error.", "DFT often gives a metal weak moments that the real one lacks, so this one's may not be real.", "Spin–orbit coupling takes the ground state's largest spin moment from 0.35 to 0.24 μB."]}, "run_times": {"this_property": ["r²SCAN single point with electric field gradients (6 atoms, 3,240 k-points, spin-polarised): 2.9 min on 16 vCPUs (Intel Xeon).", "r²SCAN single point with electric field gradients on a coarser k-mesh as a check (6 atoms, 1,701 k-points, spin-polarised): 2.4 min on 16 vCPUs (Intel Xeon).", "r²SCAN single point (6 atoms, 2,048 k-points, spin-polarised): 2.0 min on 16 vCPUs (AMD EPYC).", "Together these used 1.9 vCPU-hours."]}}